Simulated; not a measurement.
{"what": "One Ar atom of 35 eV hits bare Cu(111), after adding 9.1 Cl per nm², along the normal, as an ion from a plasma would", "aimed_at": "a point 0.1 Å from the highest atom, which is Cl", "series": "Other records change one of the energy, the projectile, the angle, the aim and the surface.", "method": "Born–Oppenheimer dynamics on r²SCAN forces from plane-wave PAW DFT in VASP, at a cutoff of 400 eV, with the PAW files Cu, Cl_h and Ar_GW, the Γ point, Gaussian smearing of 0.2 eV and no dipole correction. Our script moved the atoms by velocity Verlet, with a varying time step. The slab was relaxed in r²SCAN, to forces of 0.04 eV/Å, and starts at rest, with no thermal or zero-point motion. The Ar arrives as a neutral atom with 35 eV far from the surface, and stands for an ion that has been neutralised on its way in. The atoms at the slab's back are on weak springs, with friction and a mass of at least 16 daltons, so that they take up the shock as a deep solid would. Atoms over 5.6 Å to the side of the first contact have a weaker friction, which takes up what would have spread sideways, unless the projectile has touched them or they're off their sites. Spin-polarised states are tried as atoms come loose, but only for H and for those with two or more unpaired electrons when free, and not always for fast ones, which can be taken out from 1 Å beyond a bond's length. If a trial's state is lower, and the atom or group that gains the moment is loose, that gets the difference back as motion, having been pulled back by too high a state. Otherwise the difference is lost. Whatever comes clear of the slab is taken out of the cell, and its energy is corrected for the rest of its way by calculating it and the slab apart. The run ends 60 fs after the last atom had 1 eV or was on its way out, or at a limit of time or steps. It goes on for up to 510 fs after the hardest collision while a halogen, or a projectile heavier than He, is driven in and most of the energy is potential, since it may then rebound. If a bond has changed, an atom other than H is over 2 Å from its place, or the slab has gained or lost an atom, it's then relaxed with its back held, which is a sudden quench.", "surface": "The slab was cut from the bulk crystal, with 5 atomic layers. The lowest 2 are held at the bulk's places. The modified layer is the lowest of 12,209 structures that a search on learned potentials tried, of which r²SCAN+rVV10 in our DFT code relaxed and ranked the best. It needn't be the form that a plasma leaves. For this impact it was repeated sideways, to 3 times the area. The cell is Cu₁₈₀Cl₁₈, over 198 Å², and 10.1 Å thick. Here only 36 atoms count as its back, and the rest are free. Before the impact, as judged by distance, 18 of the cell's 18 Cl atoms are already bonded to the host.", "known_errors": "This is one trajectory, and no yield or mean. The first collision changes smoothly with the aim and the energy, but what leaves and what damage stays can change wholly with a shift of a few tenths of an Å, as a real surface's vibrations would bring. The surface is undamaged, where one under a plasma is soon disordered. The electrons stay in their ground state, so an ion's neutralisation energy and any heating of the electrons are left out. The usual cells' sizes and frictions were tested with the learned potential NEP89 and a ZBL repulsion, on 780 impacts of Ar at 25 to 75 eV on 13 surfaces, against cells of about 800 to 1,500 atoms, which for the amorphous ones were wider but no deeper. The projectile's fate was the same in 97%, and the energy that it kept differed by a mean 0.4% of the impact's. Where either cell lost an atom off its top, both lost as many in about 70%. The counts of broken bonds differed by 28% of their mean. This sort of impact hasn't been checked against measurements.", "doubts": ["Some of these results are doubtful; see the notes after them."], "depths": "Depths count down from the host's top, which is the highest atom of its own elements in the slab at rest, outside any loose molecule, and are negative above that. Bonds are judged by distance.", "first_atoms_near_the_line_of_flight_in_r²SCAN": [{"atom": "Cl", "depth_Å": -1.57, "off_the_line_by_Å": 0.11, "bonded_to": "3 Cu", "its_shortest_bond_Å": 2.21, "Bader_charge_e": -0.49}, {"atom": "Cu", "depth_Å": 0.41, "off_the_line_by_Å": 1.1, "bonded_to": "9 Cu and 1 Cl", "its_shortest_bond_Å": 2.21, "Bader_charge_e": 0.19}, {"atom": "Cu", "depth_Å": 0.23, "off_the_line_by_Å": 1.54, "bonded_to": "9 Cu and 2 Cl", "its_shortest_bond_Å": 2.41, "Bader_charge_e": 0.28}, {"atom": "Cu", "depth_Å": 0.0, "bonded_to": "9 Cu and 3 Cl", "its_shortest_bond_Å": 2.49, "Bader_charge_e": 0.36}], "outcome_in_r²SCAN": "The Ar is reflected, and keeps 0.65 eV (1.8% of its energy). Nothing else leaves within 646 fs. Once relaxed, atoms of the slab that have moved by over 1 Å: 6 Cu and 7 Cl (the deepest began 0.5 Å beneath the host's top), of which 1 took a like atom's place. The furthest move is 8.07 Å. Bonds between its remaining atoms that are broken: 34 Cu–Cu and 17 Cu–Cl. New ones: 14 Cu–Cl and 8 Cu–Cu (2.12 to 2.84 Å).", "the_trajectory_in_r²SCAN": {"fs": 646, "steps": 174, "the_projectile's_greatest_depth_Å": -2.48, "its_closest_approaches_Å": {"Cl": 1.44, "Cu": 3.11}, "what_came_clear": [{"what": "Ar", "through": "the top", "clear_after_fs": 330, "kinetic_energy_far_away_eV": 0.65, "degrees_from_the_normal": 11, "turned_by_degrees": 169, "cost_of_the_rest_of_its_way_when_taken_out_eV": 0.02}], "greatest_kinetic_energy_of_one_of_the_slab's_atoms_eV": {"Cu": {"in_the_trajectory": 14.68, "from_a_head-on_collision_of_two_free_atoms": 33.18}, "Cl": {"in_the_trajectory": 18.87, "from_a_head-on_collision_of_two_free_atoms": 34.88}}, "where_the_energy_is_at_the_end_eV": {"the_motion_of_all_that_left": 0.65, "the_motion_of_all_that_stayed": 5.57, "potential_energy": 7.05, "taken_up_by_friction": 22.23, "lost_by_the_total's_error": -0.51}, "some_steps": {"columns": ["fs", "the projectile's depth, Å", "its kinetic energy, eV", "its nearest atom, Å", "the slab's kinetic energy, eV", "the potential energy, eV"], "rows": [[1.0, -5.24, 35.01, "Cl 3.68", 0.0, -0.01], [6.0, -4.59, 34.91, "Cl 3.03", 0.0, 0.08], [11.0, -3.94, 33.87, "Cl 2.38", 0.01], [16.3, -3.3, 27.47, "Cl 1.78", 0.45, 7.07], [22.9, -2.69, 7.1, "Cl 1.44", 9.94, 18.06], [24.5, -2.61, 3.68, "Cl 1.49", 14.7, 16.6], [65.3, -2.8, 0.49, "Cl 3.05", 19.68, 14.98], [104.1, -3.4, 0.6, "Cl 3.37", 13.26, 20.15], [178.0, -4.68, 0.65, "Cl 3.63", 11.57, 15.31], [213.7, -5.3, 0.66, "Cl 3.68", 12.77, 11.57], [249.5, -5.93, 0.66, "Cl 3.79", 10.66, 11.82], [320.8, -7.19, 0.67, "Cl 4.05", 10.58, 9.29], [361.0, null, null, null, 9.02, 9.69], [646.3, null, null, null, 5.58, 7.05]]}}, "the_hardest_collision": {"about": "The step with the greatest force on the projectile, before anything had left. Its potential energy counts from the slab at rest and the projectile far away, and is a single point in each method on r²SCAN's structures. ", "fs": 22.9, "depth_Å": -2.69, "nearest_atom": "Cl", "distance_Å": 1.44, "r²SCAN_force_eV_per_Å": 48.0, "the_projectile's_kinetic_energy_eV": 7.1, "potential_energy_eV": {"r²SCAN": 18.07, "r²SCAN+rVV10": 17.88, "PBEsol": 17.22, "RPBE": 18.53}, "the_methods'_spread": "1.31 eV, which is 4% of the impact's energy"}, "afterwards": {"about": "The slab was relaxed in r²SCAN to forces of 0.06 eV/Å, which can leave a few tenths of an eV of strain. The lasting energy is that of this slab, and of each atom or group that was taken out, relaxed and at rest, over the untouched slab's and the free projectile's. The other methods' are single points on r²SCAN's structures. One k-point couples the damage to its periodic images, so each method's value includes -0.05 eV, by which a shifted 2×2 mesh changes r²SCAN's on the same structures.", "methods_on_its_sign": "they disagree", "starting_places_with_no_like_atom_within_1_Å": "5 Cu and 7 Cl", "the_furthest_moves_of_over_1_Å": ["Cu from -3.23 -1.45 -0.42 to 1.25 1.69 5.51", "Cl from -2.57 -2.20 1.55 to -0.18 1.43 6.96", "Cl from 2.40 2.08 1.54 to 2.96 1.96 4.29", "Cu from 3.39 2.27 -0.42 to 2.85 1.64 2.02", "Cu from -3.22 1.02 -0.50 to -2.51 1.92 1.72", "Cu from 1.15 3.54 -0.07 to 0.30 2.25 1.73", "Cu from -1.08 -0.23 -0.41 to -3.15 -1.37 -0.42", "Cl from -5.67 -1.13 1.57 to -3.75 -0.05 1.36", "Cl from -0.74 3.19 1.54 to -1.13 2.37 3.43", "Cl from 4.87 4.24 1.57 to 5.16 2.34 1.52"]}, "starting_structure": {"about": "36 atoms at and beneath the first contact, relaxed in r²SCAN. All places are in Cartesian Å, with x and y from the aim, and z from the host's top. The line of flight crosses x = y = 0 at z = 1.57.", "cell": [[13.081, 7.553, 0.0], [-13.081, 7.553, 0.0], [0.0, 0.0, 24.1]], "atoms": ["Cl 0.51 -3.32 1.57", "Cl -0.10 -0.03 1.57", "Cl 3.05 -1.13 1.56", "Cl 2.40 2.08 1.54", "Cl -2.57 -2.20 1.55", "Cl -0.74 3.19 1.54", "Cu 1.15 -1.50 0.00", "Cu 1.15 3.54 -0.07", "Cu -3.21 -4.01 -0.08", "Cu -1.03 -2.75 -0.22", "Cu 1.16 1.02 -0.23", "Cu 3.32 -2.76 -0.23", "Cu -1.04 4.80 -0.23", "Cu -1.08 -0.23 -0.41", "Cu 1.16 -4.05 -0.41", "Cu 3.37 -0.21 -0.42", "Cu -3.20 3.50 -0.41", "Cu -1.07 2.24 -0.42", "Cu -3.23 -1.45 -0.42", "Cu 3.39 2.27 -0.42", "Cu -3.22 1.02 -0.50", "Cu 0.40 -2.71 -2.32", "Cu 0.46 -0.23 -2.32", "Cu 2.58 -1.52 -2.32", "Cu 0.46 2.28 -2.35", "Cu -1.78 -3.97 -2.34", "Cu 2.58 3.58 -2.34", "Cu -1.76 -1.49 -2.41", "Cu 2.60 1.03 -2.41", "Cu -1.75 3.54 -2.41", "Cu -1.74 1.02 -2.45", "Cu -3.95 -0.26 -2.46", "Cu -0.29 -1.47 -4.43", "Cu 1.89 -0.24 -4.43", "Cu -0.28 1.03 -4.44", "Cu -2.49 -0.23 -4.48"]}, "notes_on_the_results": {"doubts": ["The cell's close-packed rows meet their own images within 22 Å, so chains of collisions along them can meet, and throw off or displace atoms that a wide surface would keep."]}, "run_times": ["r²SCAN relaxation in VASP (198 atoms): 5,677 s on 32 vCPUs (Intel Xeon).", "single points of a free atom or molecule in VASP, in several spin states (r²SCAN) (1 atoms): 32 s on 16 vCPUs (AMD EPYC).", "a leg of a r²SCAN trajectory in VASP, 6 runs (199 atoms): 9,168 to 12,395 s each on 32 vCPUs (AMD EPYC, Intel Xeon).", "single points in VASP (r²SCAN, r²SCAN+rVV10, PBEsol, RPBE), 3 runs (198 to 199 atoms): 1,881 to 3,396 s each on 32 vCPUs (AMD EPYC, Intel Xeon).", "single points of a free atom or molecule in VASP, in several spin states (r²SCAN, r²SCAN+rVV10, PBEsol, RPBE) (1 atoms): 54 s on 16 vCPUs (AMD EPYC).", "r²SCAN relaxation in VASP, after an impact, 2 runs (198 atoms): 9,513 to 17,648 s each on 32 vCPUs (Intel Xeon).", "single point in VASP (r²SCAN), 2 runs (198 atoms): 4,642 to 5,378 s each on 32 vCPUs (Intel Xeon).", "r²SCAN single point in VASP, with Bader's charges by critic2 (198 atoms): 3,346 s on 32 vCPUs (AMD EPYC)."]}